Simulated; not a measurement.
{"formula": "Ca3CuGa2", "space_group": "Pnma", "property": "Bader charges", "method": {"name": "r²SCAN, with Bader's analysis of the density", "program": "our DFT code", "known_error": "In our tests on over 100 crystals, our DFT code's and VASP's mean charges of an element differed by 0.01 e in the median, and by about 0.3 e at most, in perchlorates, where our DFT code's match a calculation with all the electrons."}, "notes": ["Sites are numbered by element in the order of the structure's list, and are given only where an element's atoms differ by 0.05 e or more.", "A Bader charge is not an oxidation state: in a salt it's usually smaller, and in an alloy it also counts how the atoms share the space.", "Our own script averages the atoms' charges, and gives any maximum of the density on a bond between two like atoms of a non-metal or metalloid to those atoms.", "Electrons between the atoms, as in an electride, count as an atom's unless the density has a maximum there."], "values": {"mean_charges_e": {"Ca": 1.32, "Cu": -0.93, "Ga": -1.51}, "charges_of_unlike_sites_e": {"Ga1": -1.72, "Ga2": -1.3}, "mean_basin_volumes_Å3": {"Ca": 16.3, "Cu": 24.5, "Ga": 39.2}}, "structure": {"cell": {"a": 12, "b": 4.443, "c": 11.39}, "sites": [["Ca", "4c", 0.0553, 0.25, 0.1216], ["Ca", "4c", 0.2075, 0.25, 0.8092], ["Ca", "4c", 0.3873, 0.25, 0.0663], ["Cu", "4c", 0.125, 0.25, 0.3746], ["Ga", "4c", 0.2919, 0.25, 0.5065], ["Ga", "4c", 0.4605, 0.25, 0.8078]], "relaxed_in": "r²SCAN", "starting_structure": "a calculated one from the Alexandria database"}, "ground_state": {"method": "r²SCAN", "program": "our DFT code", "energy_above_hull_meV_per_atom": 37, "magnetic_order": "none"}, "run_times": {"this_property": ["Our DFT code, r²SCAN single point with Bader charges (24 atoms, 144 k-points): 57 s on 16 vCPUs (Intel Xeon)."]}}